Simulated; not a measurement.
{"formula": "YZnSn", "space_group": "P6_3/mmc", "property": "Seebeck coefficient against doping and temperature", "of": {"carriers": "electrons"}, "method": {"name": "Boltzmann equation at a constant relaxation time, on r²SCAN's bands with spin–orbit coupling", "program": "The DFT code and BoltzTraP2 26.3.1", "known_error": "In our tests on six undoped semimetals at 300 K, it had the wrong sign in four, and missed the measured coefficients by 9 to 177 μV/K. In later tests with the DFT code on ScAs and WSi₂, whose bands overlap by over 1 eV, it had the right signs, and missed their small coefficients by up to 7 μV/K. Our only test on a doped crystal whose bands overlap by over 0.1 eV in r²SCAN was Cu₃SbSe₄, which is really a semiconductor, and there it missed measured coefficients by up to 340 μV/K. Our checks add no k-points between the lines that a note describes, so a value can occasionally be off by several times what they show, above all where many bands cross near an edge, as in a supercell."}, "notes": ["Each mass is that of one parabolic band with as many electrons and the same conductivity or Seebeck coefficient. Those are of the electrons alone, and count the undoped crystal's own among them.", "The values without an axis are for grains of all orientations side by side.", "While one sign of carrier conducts, the coefficient depends on how the relaxation time changes with energy, and not on its length. The second set of values has scattering in proportion to the density of states, which in doped crystals missed measurements by more, nearly always falling short, and sometimes had the wrong sign. Among undoped semimetals it had the measured sign in CoSi, NbP, NbAs, TaAs and ScAs, but on r²SCAN's bands not in Fe₂VAl.", "Doping only moves the Fermi level in the static crystal's bands, which is crude at 10²¹ per cm³. Phonon drag and polarons are left out, and whether the crystal can be so doped or so heated isn't calculated."], "caution": "Some of these results are doubtful; see the notes after them.", "values": {"net_doping_per_cm3": [1e+18, 1e+19, 1e+20, 1e+21], "seebeck_coefficient_microvolt_per_K": {"300 K": [-13, -13, -13, -10], "600 K": [-22, -22, -22, -20], "900 K": [-27, -27, -28, -27]}, "seebeck_coefficient_with_scattering_by_density_of_states_microvolt_per_K": {"300 K": [-10, -10, -10, -3], "600 K": [-10, -10, -11, -5], "900 K": [-6, -6, -7, -4]}, "seebeck_coefficient_by_axis_microvolt_per_K": {"a": {"300 K": [-9, -9, -9, -8], "600 K": [-15, -15, -16, -17], "900 K": [-18, -18, -19, -22]}, "c": {"300 K": [null, null, null, null], "600 K": [null, null, null, null], "900 K": [-64, -63, -62, null]}}, "conductivity_over_relaxation_time_1e18_per_ohm_m_s": {"300 K": [98, 98, 100, 130], "600 K": [99, 99, 100, 120], "900 K": [100, 100, 100, 120]}, "conductivity_over_relaxation_time_by_axis_1e18_per_ohm_m_s": {"a": {"300 K": [120, 120, 120, 140], "600 K": [120, 120, 120, 140], "900 K": [120, 120, 120, 140]}, "c": {"300 K": [56, 57, null, 89], "600 K": [null, null, null, 87], "900 K": [58, 58, 60, 84]}}, "undoped_seebeck_coefficient_microvolt_per_K": {"300 K": -13, "600 K": -22, "900 K": -27}, "undoped_seebeck_coefficient_with_scattering_by_density_of_states_microvolt_per_K": {"300 K": -10, "600 K": -10, "900 K": -6}, "undoped_seebeck_coefficient_by_axis_microvolt_per_K": {"a": {"300 K": -9, "600 K": -15, "900 K": -18}, "c": {"300 K": null, "600 K": null, "900 K": -64}}, "undoped_conductivity_over_relaxation_time_1e18_per_ohm_m_s": {"300 K": 98, "600 K": 99, "900 K": 100}, "undoped_conductivity_over_relaxation_time_by_axis_1e18_per_ohm_m_s": {"a": {"300 K": 120, "600 K": 120, "900 K": 120}, "c": {"300 K": 56, "600 K": null, "900 K": 58}}, "undoped_carriers_of_each_sign_per_cm3": {"300 K": 7.2e+20, "600 K": 7.5e+20, "900 K": 8e+20}, "fermi_level_above_the_conduction_band_bottom_eV": {"300 K": [0.33, 0.33, 0.34, 0.48], "600 K": [0.33, 0.33, 0.34, 0.47], "900 K": [0.32, 0.32, 0.34, 0.47]}, "conductivity_mass_in_electron_masses": {"300 K": [0.37, 0.37, 0.37, 0.43], "600 K": [0.38, 0.38, 0.39, 0.45], "900 K": [0.4, 0.4, 0.41, 0.47]}, "seebeck_mass_in_electron_masses": {"300 K": [null, null, null, null], "600 K": [0.84, 0.84, 0.84, 0.82], "900 K": [0.83, 0.83, 0.83, 0.82]}, "highest_power_factor_over_relaxation_time_1e10_W_per_m_K2_s": {"300 K": null, "600 K": null, "900 K": 9.4}, "doping_at_that_power_factor_per_cm3": {"300 K": null, "600 K": null, "900 K": 7e+20}, "seebeck_coefficient_at_that_power_factor_microvolt_per_K": {"300 K": null, "600 K": null, "900 K": -28}, "overlap_of_these_bands_eV": 1.01}, "structure": {"cell": {"a": 4.454, "c": 16.166}, "sites": [["Y", "2a", 0, 0, 0], ["Y", "2b", 0, 0, 0.25], ["Zn", "4f", "1/3", "2/3", 0.1611], ["Sn", "4f", "1/3", "2/3", 0.6145]], "relaxed_in": "r²SCAN", "starting_structure": "a calculated one from the Materials Project"}, "ground_state": {"method": "r²SCAN", "program": "dft", "energy_above_hull_meV_per_atom": 0, "magnetic_order": "none"}, "notes_on_the_results": {"notes": ["The undoped crystal's own electrons and holes change the coefficient by 10 μV/K or more up to 10²¹ per cm³ at 300 K, up to 10²¹ at 600 K and up to 10²¹ at 900 K, and the second set's often at heavier doping and lower temperature too. Those values hang on the overlap, and on giving electrons and holes the same relaxation time. r²SCAN can close a real gap. HSE06 gives these bands no gap.", "The bands have an overlap of 1.01 eV, against an overlap of 0.96 eV without spin–orbit coupling. A narrow gap or an overlap can change much with the method, and these results with it.", "The sums count the calculated bands' states within 1.2 eV of the band edges, with BoltzTraP2's limit on the Fermi function's argument (fd._FD_XMAX) set to 60. For the second set, our script finds the mean squared velocity at each energy in bins of 0.005 meV, on up to eight randomly shifted k-meshes.", "BoltzTraP2 interpolated the bands from 1,866 k-points that symmetry leaves distinct, and misses further points in and around the overlap by about 2 meV. The crystal's lattice planes lie up to 16.2 Å apart, so each k-point near a band edge was put on a line of 12 across the zone, at right angles to those planes. As a check, the sums were repeated with lines of half as many, and with a Fourier series that is smoother from one line to the next, and on a coarser mesh of the interpolated bands, each time with other random shifts. That changes the given tables of Seebeck coefficients and conductivities by 5% or less, with a coefficient's size taken as at least 86 μV/K and at most 500. Any that it changes by over 5%, or doesn't give, is null, as is an axis's coefficient wherever its conductivity is. So is any mass or power factor that rests on one, or itself changes by over 10%, or whose best doping isn't settled.", "If the real crystal has a gap, even HSE06 may leave it too narrow or closed, since the structure was relaxed without one, which can move the bonds that set it.", "The undoped values hang on the overlap, and the coefficient above all on the assumption that electrons and holes have the same relaxation time.", "The highest power factor is sought among the dopings of 10¹⁷ to 10²¹ per cm³ that give the coefficient the carriers' own sign, and leave the Fermi level within 0.5 eV of the overlap. At 900 K its coefficient is under 100 μV/K in size, so the carriers' own conduction of heat would leave a poor thermoelectric."]}, "run_times": {"this_property": ["r²SCAN+SOC single point with band energies, 12 runs (12 atoms, 243 k-points): from 23 s (bands at 24 k-points) to 3.7 min (bands at 206 k-points) on 16 vCPUs, summing to 24 min.", "BoltzTraP2, band interpolation and Boltzmann transport, 4 runs (12 atoms, 21 bands): from 65 s to 4.0 min (both of those: 1,866 irreducible k-points) on 4 vCPUs (AMD EPYC), summing to 9.5 min.", "Together these used 6.9 vCPU-hours."]}}